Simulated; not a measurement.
{"formula": "ZnGa2Te2Se2", "space_group": "P1", "property": "Raman spectrum", "method": {"name": "harmonic modes at Γ, from force constants by displacements in r²SCAN+rVV10, and Born charges and Raman tensors by perturbation theory in r²SCAN, with Placzek's formula for a powder's areas at 532 nm and 300 K, off resonance", "program": "The DFT code, with our own scripts for the modes, their symmetries and their areas", "known_error": "In our tests on 40 insulators, half of 110 measured Raman lines were met within 1.4%, and nine in ten within 7%; the line of largest area was the one that is measured strongest in 8 of 10 crystals (whose spectra we took from memory), and no efficiency was set against a measured one."}, "notes": ["Strongest means of largest area. Widths aren't calculated, and a narrow line may stand taller.", "Only a few kinds of bond are examined in naming a mode's motion, so it may also stretch others.", "Stability away from Γ wasn't calculated.", "The values leave out spin–orbit coupling.", "The remaining notes are on the crystal's structure and ground state.", "The gap in r²SCAN+rVV10 is typically 20 to 30% too narrow, by our tests.", "With spin–orbit coupling a gap in r²SCAN+rVV10 is usually too narrow, so it needn't be nearer the real one than the gap without."], "caution": "Some of these results are doubtful; see the notes after them.", "structure": {"cell": {"a": 5.717, "b": 5.787, "c": 6.928, "alpha": 113.6, "beta": 113.98, "gamma": 90.07}, "sites": [["Zn", "1a", 0, 0, 0], ["Ga", "1a", 0.2722, 0.7675, 0.4973], ["Ga", "1a", 0.4993, 0.535, 0.9952], ["Te", "1a", 0.0995, 0.1506, 0.7246], ["Te", "1a", 0.868, 0.3905, 0.2714], ["Se", "1a", 0.3942, 0.9025, 0.2544], ["Se", "1a", 0.6319, 0.6291, 0.7386]], "relaxed_in": "r²SCAN+rVV10", "starting_structure": "a calculated one from the Open Quantum Materials Database"}, "values": {"lines_allowed_by_symmetry": 18, "strongest_line_cm-1": 125, "strongest_line_percent_of_area": 47, "strongest_line_efficiency_1e-9_per_cm_per_sr": 5900, "total_efficiency_1e-9_per_cm_per_sr": 13000, "lines": [{"frequency_cm-1": 69, "symmetry": "A", "area_percent_of_strongest": 7, "kinetic_energy_and_motion": "Te 49%, Se 18%, Zn 17%"}, {"frequency_cm-1": 71, "symmetry": "A", "area_percent_of_strongest": 13, "kinetic_energy_and_motion": "Te 38%, Se 25%, Zn 20%"}, {"frequency_cm-1": 83, "symmetry": "A", "area_percent_of_strongest": 3, "kinetic_energy_and_motion": "Zn 30%, Te 27%, Ga 25%"}, {"frequency_cm-1": 91, "symmetry": "A", "area_percent_of_strongest": 8, "kinetic_energy_and_motion": "Ga 34%, Te 30%, Se 27%"}, {"frequency_cm-1": 92, "symmetry": "A", "area_percent_of_strongest": 22, "kinetic_energy_and_motion": "Te 43%, Ga 26%, Se 18%"}, {"frequency_cm-1": 113, "symmetry": "A", "area_percent_of_strongest": 12, "kinetic_energy_and_motion": "Se 47%, Ga 30%, Te 23%"}, {"frequency_cm-1": 125, "symmetry": "A", "area_percent_of_strongest": 100, "kinetic_energy_and_motion": "Se 56%, Te 41%"}, {"frequency_cm-1": 155, "symmetry": "A", "area_percent_of_strongest": 19, "kinetic_energy_and_motion": "Te 56%, Se 31%"}, {"frequency_cm-1": 170, "symmetry": "A", "area_percent_of_strongest": 1, "kinetic_energy_and_motion": "Te 51%, Se 32%"}, {"frequency_cm-1": 176, "symmetry": "A", "area_percent_of_strongest": 5, "kinetic_energy_and_motion": "Zn 58%, Te 31%"}, {"frequency_cm-1": 185, "symmetry": "A", "area_percent_of_strongest": 7, "kinetic_energy_and_motion": "Zn 45%, Se 44%; stretches Zn–Se"}, {"frequency_cm-1": 197, "symmetry": "A", "area_percent_of_strongest": 5, "kinetic_energy_and_motion": "Ga 59%, Te 32%"}, {"frequency_cm-1": 205, "symmetry": "A", "area_percent_of_strongest": 5, "kinetic_energy_and_motion": "Zn 35%, Se 26%, Ga 20%; stretches Zn–Se"}, {"frequency_cm-1": 214, "symmetry": "A", "area_percent_of_strongest": 1, "kinetic_energy_and_motion": "Ga 52%, Se 20%, Zn 16%"}, {"frequency_cm-1": 220, "symmetry": "A", "area_percent_of_strongest": 2, "kinetic_energy_and_motion": "Ga 51%, Se 43%; stretches Ga–Se"}, {"frequency_cm-1": 228, "symmetry": "A", "area_percent_of_strongest": 1, "kinetic_energy_and_motion": "Ga 65%, Se 28%; stretches Ga–Se"}, {"frequency_cm-1": 234, "symmetry": "A", "area_percent_of_strongest": "<1", "kinetic_energy_and_motion": "Ga 57%, Se 40%; stretches Ga–Se"}, {"frequency_cm-1": 242, "symmetry": "A", "area_percent_of_strongest": 1, "kinetic_energy_and_motion": "Ga 61%, Se 35%; stretches Ga–Se"}], "optical_modes_by_where_symmetry_allows_them": {"Raman and infrared": "18A"}, "mean_electronic_permittivity": 8.04}, "ground_state": {"method": "r²SCAN+rVV10", "program": "dft", "energy_above_hull_meV_per_atom": 15, "magnetic_order": "none"}, "notes_on_the_results": {"notes": ["In the vibration at 125 cm⁻¹, with the largest move of an atom taken as 0.1 Å, the first-order changes of length include +0.02 to +0.03 Å for Ga–Se (2.43 to 2.44 Å long), +0.03 Å for Zn–Se (2.46 to 2.47 Å long), +0.02 to +0.04 Å for Ga–Te (2.61 to 2.62 Å long) and +0.04 to +0.05 Å for Zn–Te (2.63 to 2.64 Å long).", "For the three strongest lines, the sites with at least 15% of the kinetic energy are: Se1 (29%), Se2 (27%), Te2 (21%) and Te1 (20%) in the A line at 125 cm⁻¹; Te2 (28%), Ga2 (17%) and Te1 (15%) in the A line at 92 cm⁻¹; Te2 (29%), Te1 (27%), Se2 (15%) and Se1 (15%) in the A line at 155 cm⁻¹. An element's sites are numbered in the structure's order.", "With a least direct gap of only 1.68 eV in r²SCAN+rVV10, the Raman strengths are rough, and in our test a gap of 1.2 eV gave ZnO the wrong strongest line. They grow fast as a gap narrows, so any error in the gap shows in them, and a laser of 2.33 eV that is near the real gap, or above it, gives other strengths, by resonance.", "Polar modes are given at their transverse frequencies, with only the Raman area that is scattered within about 15 cm⁻¹ of those. Their longitudinal and oblique waves scatter at other frequencies, up to 259 cm⁻¹, and are left out of the lines, the total and the shares."]}, "run_times": {"this_property": ["r²SCAN+rVV10 finite-difference Γ-point phonons with their ground state (7 atoms, 96 k-points): 2.4 min on 16 vCPUs (AMD EPYC).", "r²SCAN DFPT permittivity and Born charges with their ground state (7 atoms, 96 k-points, 294-point k-mesh for the density and further k-points of its own for the field's response): 2.7 min on 16 vCPUs (AMD EPYC).", "r²SCAN DFPT Raman tensors and χ⁽²⁾ with their ground state (7 atoms, 4×4×4 k-mesh, 448-point k-mesh for the density and further k-points of its own for the field's response): 8.8 min on 16 vCPUs (AMD EPYC).", "Together these used 3.7 vCPU-hours."]}}